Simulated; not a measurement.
{"formula": "SrIn2Se4", "space_group": "Fddd", "property": "point defect", "of": {"defect": "Li on Sr's site", "site": ["Sr", "16f", 0.125, 0.3722, 0.125]}, "method": {"name": "HSE06 supercell at one k-point, with the atoms held where r²SCAN+rVV10 left them after a search in PBEsol, and corrected for its size", "program": "VASP 6.6.1, with our DFT code for the band gap and the permittivities, and pydefect 0.10.1 for the correction", "known_error": "Only two deep acceptors' levels were checked, which were 0.06 and 0.13 eV deeper than measured; it binds localised holes less deeply than our study in r²SCAN, by up to 2 eV in the widest gaps."}, "notes": ["Only the nearest neighbours are listed, so longer bonds may be left out.", "The remaining notes are on the crystal's structure and ground state.", "The gap in r²SCAN+rVV10 is typically 20 to 30% too narrow, by our tests."], "caution": "Some of these results are doubtful; see the notes after them.", "structure": {"origin_choice": 2, "cell": {"a": 13.551, "b": 21.907, "c": 21.977}, "sites": [["Sr", "8a", 0.125, 0.125, 0.125], ["Sr", "8b", 0.125, 0.125, 0.625], ["Sr", "16f", 0.125, 0.3722, 0.125], ["In", "32h", 0.0883, 0.0001, 0.9458], ["In", "32h", 0.1248, 0.2506, 0.4888], ["Se", "32h", 0.0014, 0.0901, 0.4999], ["Se", "32h", 0.0012, 0.3409, 0.2498], ["Se", "32h", 0.0094, 0.0014, 0.1577], ["Se", "32h", 0.0178, 0.2514, 0.5889]], "relaxed_in": "r²SCAN+rVV10", "starting_structure": "a calculated one from the Materials Project"}, "values": {"host_band_gap_eV": 2.55, "stable_charges": [0, -1], "further_charges_may_be_stable": true, "transition_levels": [{"charges": "0/-1", "above_valence_band_eV": null, "below_conduction_band_eV": null}]}, "ground_state": {"method": "r²SCAN+rVV10", "program": "our DFT code", "energy_above_hull_meV_per_atom": 0, "magnetic_order": "none"}, "notes_on_the_results": {"notes": ["Charges from +1 to −1 were calculated, in a supercell of 56 atoms whose images lie 12.9 Å apart. There, at one mean-value k-point, away from Γ, VASP relaxed eleven defect structures with PBEsol, and then, with r²SCAN+rVV10, the best at each charge that the defect held. A relaxation stops, often at its first step in the second functional, once it is predicted to gain under 4 meV more in the first or 8 meV in the second, and that gain is counted. One that runs out of steps may have up to 50 meV left. The size correction (after Kumagai and Oba) uses a static permittivity of 8.7 to 11.7 by axis. Of three sites it is on the one that is lowest at a charge of −1, by 0.00 and 0.01 eV in PBEsol. Its other charges were started only there, and on another site its levels may differ.", "VASP then ran HSE06 on two of the defect's structures and on the perfect cell, with the atoms held. Those are the states that were stable in r²SCAN or might become so, and the hybrid hasn't tested any other charge. The valence-band top is the perfect cell's highest level, moved by r²SCAN's step from its k-point to the true top, and the gap of 2.6 eV is HSE06's by our DFT code.", "As the Fermi level rises through the gap, the defect's charge goes from 0 to −1. (0/−1) isn't settled: at a charge of 0, the study in r²SCAN, with self-interaction taken out, traps its hole, and the hybrid binds it less than that study does, and by under 0.6 eV if at all, on a structure from that study. It isn't known whether the defect can turn positive.", "Counting from the valence-band top, the study from r²SCAN+rVV10's energies, in the same gap, has (0/−1) at 0.52 eV. That study's energy at a charge of 0 isn't plain r²SCAN's, whose self-interaction tends to spread a carrier. The trapped hole's energy is taken from its orbital, as calculated in the same structure without that carrier.", "At a charge of −1, it has 4 Se at 2.80 to 3.14 Å, where Sr had 8 Se at 3.21 to 3.34 Å (of which 4 Se are now 3.50 to 3.97 Å away), and lies 0.8 Å off the site.", "With self-interaction taken out, the study in r²SCAN traps a hole 0.52 eV from the valence-band top, at a charge of 0. Methods can differ by half an eV or more on such a carrier, even on one structure.", "These further numbers aren't settled. A state at a charge of 0 isn't counted, since a carrier is bound less than in r²SCAN with its self-interaction taken out. If it is counted, then by HSE06's own states, at 0 and −1, (0/−1) lies 0.29 eV above the valence-band top.", "No starting structure put a second hole into the first one's distortion, so a state with two may lie lower than any here, which would deepen its level or add one.", "HSE06 often makes so wide a gap too narrow, by a few tenths of an eV or, in the widest, by over 2 eV, so levels may lie further from one edge or both than is given, and one just inside the true gap may be missed."]}, "run_times": {"this_property": ["Our DFT code, r²SCAN single point, 2 runs (56 atoms): 53 s (2×2×2 k-mesh) and 74 s (3×3×3 k-mesh) on 4 vCPUs (Intel Xeon 6975P-C).", "Our DFT code, r²SCAN single point with band energies, 3 runs (56 atoms): from 82 s (3×3×3 k-mesh, bands at 4 k-points) to 6.0 min (2×2×2 k-mesh, bands at 12 k-points) on 4 vCPUs, summing to 11 min.", "Our DFT code, HSE06 single point with band energies (56 atoms, 4 k-points, bands at 2 k-points): 10 min on 32 vCPUs (AMD EPYC).", "Our DFT code, r²SCAN DFPT Γ-point phonons, permittivity and Born charges with their ground state (56 atoms, 16 k-points, further k-points of its own for the field's response): 14 min on 16 vCPUs (AMD EPYC).", "pydefect, finite-size charge corrections, 21 runs: 2 to 3 s each on 4 vCPUs, summing to 43 s.", "Its runs, timed or not, include those on the perfect crystal, and the semilocal search for the defect's structures."]}}